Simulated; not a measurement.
{"formula": "Mn3IrN", "space_group": "Pm-3m", "property": "surface energy and work function", "of": {"face": "(1 1 0)", "termination": "half a plane of Mn, with MnIrN at 1.40 Å beneath it as cut"}, "method": {"name": "r²SCAN on a slab", "program": "dft", "known_error": "In our r²SCAN tests on four faces of Fe and Ni, work functions were 0.25 to 1.0 eV too low, and Fe's mean surface energy matched measurement; other magnets' are untested."}, "notes": ["The slab was started in the crystal's magnetic order, and no other was tried at the face.", "The surface stress is rough: in our test on one face of a metal, it went from 0.8 to 1.9 N/m with the mesh and the thickness.", "The moments are sizes, for each element's outermost atoms, however deep those lie. Each is within a sphere whose radius is about 0.4 of its atom's shortest bond, so a change in that bond at the face changes the value by that alone.", "The cut leaves half of one plane on each side, and a face that ends in a whole plane can have very different values.", "The cut breaks 36.9 Mn–Mn (2.72 to 2.82 Å), 27.6 Mn–Ir (2.71 to 2.84 Å) and 9.2 Mn–N (1.98 Å) bonds per nm², for the two new faces together.", "The slab is bare and stoichiometric. A learned potential (PET-OMat) chose its cut and starting positions, from which r²SCAN relaxed it. A reconstruction may have been missed, and no other thickness was tried.", "The values leave out spin–orbit coupling.", "The remaining notes are on the crystal's structure and ground state.", "r²SCAN can give a metal moments that are too large, or that the real one lacks, and can choose the wrong order.", "r²SCAN's large moments on Mn made several metals' volumes over 5% too large in our tests."], "caution": "The crystal's structure or ground state is in some doubt; see the notes after the results.", "values": {"surface_energy_J_per_m2": 1.87, "work_function_eV": 3.83, "tensile_surface_stress_averaged_over_directions_N_per_m": 1.0, "outer_atoms_move_out_from_slab_middle_A": {"Mn": -0.31}, "moment_within_spheres_of_topmost_atoms_μB": {"Mn": 3.64}, "their_moment_within_spheres_in_the_crystal_μB": {"Mn": 3.18}}, "structure": {"cell": {"a": 3.93}, "sites": [["Mn", "3c", 0, 0.5, 0.5], ["Ir", "1a", 0, 0, 0], ["N", "1b", 0.5, 0.5, 0.5]], "relaxed_in": "r²SCAN", "starting_structure": "a measured one from the Crystallography Open Database", "slab": {"atoms": 40, "thickness_A": 11.2, "surface_cell": {"a": 5.59, "b": 7.76, "gamma": 90.0}}}, "ground_state": {"method": "r²SCAN", "program": "dft", "energy_above_hull_meV_per_atom": 2, "magnetic_order": "antiferromagnetic"}, "notes_on_the_results": {"notes": ["The remaining notes are on the crystal's structure and ground state.", "In its magnetic order, a distortion strains the crystal by up to 1.2% and shifts atoms by up to 0.05 Å, which is averaged out in the structure that is given."]}, "run_times": {"this_property": ["The learned potential PET-OMat, first guess at the structure, which DFT may not use (10 atoms): 12 s on 4 vCPUs (AMD EPYC).", "The learned potential PET-OMat, screening and relaxations of candidate slabs, 3 runs (at most 96 atoms): from 49 s (1 face) to 2.0 min (7 faces) on 16 vCPUs (AMD EPYC), summing to 3.7 min.", "r²SCAN relaxation in a fixed cell, 4 runs (spin-polarised, cell with vacuum): from 37 s (20 atoms, 100 k-points, 6 steps) to 4.6 min (50 atoms, 28 k-points, 7 steps) on 16 vCPUs (AMD EPYC), summing to 14 min.", "r²SCAN single point, 7 runs (spin-polarised): from 17 s (10 atoms, 1,764 k-points) to 4.5 min (50 atoms, 60 k-points, cell with vacuum) on 16 vCPUs (AMD EPYC), summing to 15 min.", "Together these used 8.7 vCPU-hours.", "These runs were for 4 cuts of its faces together."]}}